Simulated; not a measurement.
{"formula": "LiSrScF6", "space_group": "P-31c", "property": "effective masses", "method": {"name": "r²SCAN without spin–orbit coupling or phonons, as the bare bands' conductivity masses, averaged over each edge's carriers at 300 K", "program": "The DFT code and BoltzTraP2 26.3.1"}, "notes": ["A carrier's mass is the harmonic mean over directions.", "The distance to the next band is the least at one k-point, among the states within 0.1 eV of the edge.", "Values are capped at 50 mₑ. A heavier mass is only rough, and the interpolation's noise can make it far too light.", "Coordinates of k are in the reciprocal axes of the conventional cell.", "The remaining notes are on the crystal's structure and ground state.", "The gap of a halide in r²SCAN is typically 25 to 35% too narrow, by our tests."], "caution": "Some of these results are doubtful; see the notes after them.", "structure": {"cell": {"a": 5.274, "c": 10.509}, "sites": [["Li", "2c", "1/3", "2/3", 0.25], ["Sr", "2b", 0, 0, 0], ["Sc", "2d", "2/3", "1/3", 0.25], ["F", "12i", 0.0024, 0.3653, 0.6432]], "relaxed_in": "r²SCAN", "starting_structure": "a calculated one from the Alexandria database"}, "values": {"electron_mass_mₑ": 44, "electron_masses_by_direction_mₑ": {"in the ab plane": 33, "along c": "over 50"}, "electron_density_of_states_mass_mₑ": 42, "effective_density_of_conduction_states_at_300_K_per_cm3": 6.7e+21, "conduction_bottom_at": "near k = (0.37, 0.25, 0.42)", "distance_to_the_next_conduction_band_eV": 0.0, "hole_mass_mₑ": 20, "hole_masses_by_direction_mₑ": {"in the ab plane": 23, "along c": 16}, "hole_density_of_states_mass_mₑ": 32, "effective_density_of_valence_states_at_300_K_per_cm3": 4.5e+21, "valence_top_at": "near k = (0.26, 0.18, 0.14)", "distance_to_the_next_valence_band_eV": 0.0}, "ground_state": {"method": "r²SCAN", "program": "dft", "energy_above_hull_meV_per_atom": 28, "magnetic_order": "none"}, "notes_on_the_results": {"notes": ["Electrons, whose edge lies at a point near k = (0.37, 0.25, 0.42): 33.4 mₑ in the ab plane and 120 along c, with a harmonic mean of 43.8. Their density-of-states mass, with all bands and valleys, is 41.7 mₑ. At the edge's own wavevector, the next band lies 0.02 eV higher. Among the states within 0.1 eV of the edge, that vertical distance falls to zero.", "HSE06 puts the conduction bottom at Γ, so the electrons' masses may differ from these."], "on_the_method": {"known_error": "We have no test on bands as narrow as its electrons' and holes', whose masses depend strongly on the functional, and whose real carriers often hop as small polarons."}}, "run_times": {"this_property": ["r²SCAN single point with band energies, 3 runs (18 atoms, 48 k-points): from 8 s (bands at 2 k-points) to 25 s (bands at 35 k-points) on 4 vCPUs (Intel Xeon), summing to 50 s.", "r²SCAN single point with band energies, 3 runs (18 atoms, 48 k-points): from 9 s (bands at 186 k-points) to 28 s (bands at 320 k-points) on 16 vCPUs, summing to 51 s.", "BoltzTraP2, band interpolation and Boltzmann transport (18 atoms, 23 bands, 195 irreducible k-points): 7 s on 4 vCPUs (AMD EPYC).", "Together these used 17 vCPU-minutes."]}}